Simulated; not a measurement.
{"material": "AlN with Mg on 12.5% of the cation sites and Zr on 12.5% of the cation sites, with the dopants in quasi-random arrangement 3, stress-free", "series": ["AlN with 6 Mg on cation sites and 6 Zr on cation sites, in a cell of 48 formula units, stress-free: the dopants' arrangement changes", "AlN with n Mg on cation sites and n Zr on cation sites, in a cell of 48 formula units, with the dopants in quasi-random arrangement 3, stress-free: the number n changes"], "method": "Plane-wave PAW DFT in our DFT code, with static nuclei, in a neutral periodic cell of 48 formula units, Al36Mg6Zr6N48. Structures were searched with the learned potential PET-MAD, which also proposed the steps, and relaxed on r²SCAN+rVV10's forces at the k-point (¼, ¼, ¼). Values in r²SCAN, PBEsol and LDA are each relaxed again in that functional, on its own lattice, and HSE06's are single points on the r²SCAN+rVV10 structures. Energies, gaps and charges are taken on four k-points that include Γ, after a search for lower electronic states, which also tries spin in the main method, and in the others if the gap is narrow. A gap is between the last filled and the first empty level there, a defect's included. The smooth cutoff is centred at 570 eV, or 510 eV in HSE06. The cell's size and c/a are free, and it keeps its hexagonal or cubic shape. The cations are in one fixed quasi-random arrangement. Coordinations are Hoppe's effective ones, with their weighted bond lengths. The layered structure is the wurtzite's own cell, relaxed with each column's mean buckling held at zero, so it needn't be a minimum. Rock salt and zinc blende have a quasi-random arrangement of their own. Two cells' levels are lined up by the mean electrostatic potential at their N atoms. There is no vibrational, surface or interface energy.", "known_errors": ["The checks against measurements give mean differences, for r²SCAN+rVV10 unless another method is named. Our marks were set beforehand. A value's is in brackets, and changes between compositions or stresses have to be within 50% of their size, with 80% going the right way.", "The lattice constant a, against AlScN and GaScN films: 0.8% off on 13 values (mark 1%); the changes are 31% off; 9 of 9 go the right way. This met our marks.", "The ratio c/a, against AlScN, AlBN, GaScN and ZnMgO films: 0.9% off on 20 values (mark 1.5%); the changes are 33% off; 12 of 12 go the right way. This met our marks.", "The HSE06 gap, against AlScN, AlBN, AlYN and ZnMgO films: 12% off on 13 values (mark 10%); the changes are 39% off; 7 of 8 go the right way. This missed our marks.", "The dopant's share past which rock salt is lower than wurtzite, against where it first appears in films: 33% off on 4 values (mark 25%). This missed our marks. It's 49% against 35 to 40% in AlScN, 37% against 58% in ZnMgO, and 19% against 30% in AlCrN.", "Other dopants weren't checked, nor the effects of vacancies or strain.", "VASP's r²SCAN+rVV10 differs by 1% on 7 energies (of 339 meV per formula unit on average).", "In undoped crystals, on 33 energies (of 350 meV per formula unit on average), the differences from the RPA are 3% for r²SCAN+rVV10, 5% for r²SCAN, 9% for PBEsol, 6% for LDA and 4% for HSE06.", "A doped cell's stress-free phases are searched twice, the second time harder. So a lower form may remain.", "Another quasi-random arrangement of the dopants changed 36 energies between phases by 5% on average, and 27 meV per formula unit at most."], "energy_over_the_wurtzite_phase_meV_per_formula_unit": {"layered hexagonal (held flat)": {"r²SCAN+rVV10": 121.7, "r²SCAN": 131.3, "PBEsol": 88.9, "LDA": 83.7, "HSE06": 117.6, "methods_agree_on_the_sign": "yes"}, "rock salt": {"r²SCAN+rVV10": 205.1, "r²SCAN": 247.7, "PBEsol": 121.1, "LDA": 106.0, "HSE06": 201.1, "methods_agree_on_the_sign": "yes"}, "zinc blende": {"r²SCAN+rVV10": 101.1, "r²SCAN": 100.6, "PBEsol": 95.7, "LDA": 98.6, "HSE06": 106.7, "methods_agree_on_the_sign": "yes"}}, "lowest_of_these": {"r²SCAN+rVV10": "wurtzite", "r²SCAN": "wurtzite", "PBEsol": "wurtzite", "LDA": "wurtzite", "HSE06": "wurtzite"}, "changes": {"from": "AlN with Mg on 12.5% of the cation sites and Zr on 12.5% of the cation sites, stress-free", "the wurtzite phase's own energy, in meV per formula unit": {"r²SCAN+rVV10": -16.6, "r²SCAN": -16.7, "PBEsol": -16.4, "LDA": -16.7, "HSE06": -16.7, "methods_agree_on_the_sign": "yes"}, "the layered hexagonal (held flat) phase's energy over the wurtzite phase's, in meV per formula unit": {"r²SCAN+rVV10": 4.8, "r²SCAN": 4.7, "PBEsol": 4.7, "LDA": 5.0, "HSE06": 4.2, "methods_agree_on_the_sign": "yes"}, "the rock salt phase's energy over the wurtzite phase's, in meV per formula unit": {"r²SCAN+rVV10": 33.2, "r²SCAN": 33.1, "PBEsol": 31.6, "LDA": 32.9, "HSE06": 32.9, "methods_agree_on_the_sign": "yes"}, "the zinc blende phase's energy over the wurtzite phase's, in meV per formula unit": {"r²SCAN+rVV10": 45.0, "r²SCAN": 45.0, "PBEsol": 43.7, "LDA": 44.7, "HSE06": 45.8, "methods_agree_on_the_sign": "yes"}, "the wurtzite phase's gap, in eV": {"r²SCAN+rVV10": 0.69, "r²SCAN": 0.7, "PBEsol": 0.63, "LDA": 0.66, "HSE06": 0.7, "methods_agree_on_the_sign": "yes"}, "the wurtzite phase's last filled and first empty levels, in eV": {"HSE06": [-0.33, 0.36]}}, "phases": {"wurtzite": {"search": "PET-MAD relaxed 51 starts, of which 51 kept this phase, and r²SCAN+rVV10 refined 2.", "r²SCAN+rVV10": {"a_A": 3.207, "c_A": 5.024, "c_over_a": 1.566, "mean_u": 0.3878, "least_and_most_buckling_of_a_column_A": [0.39, 0.64], "volume_per_cation_site_A3": 22.38, "by_element": {"Al": {"coordination": 4.0, "bond_A": 1.903, "bader_charge_e": 2.5}, "Mg": {"coordination": 4.0, "bond_A": 2.048, "bader_charge_e": 1.69}, "Zr": {"coordination": 4.0, "bond_A": 2.052, "bader_charge_e": 2.28}, "N": {"coordination": 3.9, "bond_A": 1.93, "bader_charge_e": -2.37}}}, "r²SCAN": {"a_A": 3.211, "c_A": 5.034}, "PBEsol": {"a_A": 3.215, "c_A": 5.023}, "LDA": {"a_A": 3.191, "c_A": 4.978}, "gap_eV": {"r²SCAN+rVV10": 2.91, "r²SCAN": 2.93, "PBEsol": 2.5, "LDA": 2.49, "HSE06": 3.71}}, "layered hexagonal (held flat)": {"r²SCAN+rVV10": {"a_A": 3.386, "c_A": 4.263, "c_over_a": 1.259, "mean_u": 0.5, "least_and_most_buckling_of_a_column_A": [0.0, 0.0], "volume_per_cation_site_A3": 21.16, "by_element": {"Al": {"coordination": 4.5, "bond_A": 1.96, "bader_charge_e": 2.52}, "Mg": {"coordination": 4.8, "bond_A": 2.092, "bader_charge_e": 1.71}, "Zr": {"coordination": 4.7, "bond_A": 2.091, "bader_charge_e": 2.31}, "N": {"coordination": 4.5, "bond_A": 1.988, "bader_charge_e": -2.39}}}, "r²SCAN": {"a_A": 3.39, "c_A": 4.27}, "PBEsol": {"a_A": 3.396, "c_A": 4.257}, "LDA": {"a_A": 3.371, "c_A": 4.216}, "gap_eV": {"r²SCAN+rVV10": 2.01, "r²SCAN": 2.03, "PBEsol": 1.66, "LDA": 1.62, "HSE06": 2.77}, "last_filled_and_first_empty_levels'_shifts_from_the_wurtzite_phase_eV": {"HSE06": [0.7, -0.23]}}, "rock salt": {"search": "PET-MAD relaxed 51 starts, of which 51 kept this phase, and r²SCAN+rVV10 refined 2.", "r²SCAN+rVV10": {"a_A": 4.169, "volume_per_cation_site_A3": 18.12, "by_element": {"Al": {"coordination": 5.8, "bond_A": 2.049, "bader_charge_e": 2.53}, "Mg": {"coordination": 5.8, "bond_A": 2.141, "bader_charge_e": 1.71}, "Zr": {"coordination": 5.9, "bond_A": 2.152, "bader_charge_e": 2.36}, "N": {"coordination": 5.8, "bond_A": 2.072, "bader_charge_e": -2.41}}}, "r²SCAN": {"a_A": 4.175}, "PBEsol": {"a_A": 4.174}, "LDA": {"a_A": 4.14}, "gap_eV": {"r²SCAN+rVV10": 2.0, "r²SCAN": 2.03, "PBEsol": 1.55, "LDA": 1.51, "HSE06": 2.73}, "last_filled_and_first_empty_levels'_shifts_from_the_wurtzite_phase_eV": {"HSE06": [0.39, -0.58]}}, "zinc blende": {"search": "PET-MAD relaxed 51 starts, of which 51 kept this phase, and r²SCAN+rVV10 refined 2.", "r²SCAN+rVV10": {"a_A": 4.484, "volume_per_cation_site_A3": 22.54, "by_element": {"Al": {"coordination": 3.9, "bond_A": 1.901, "bader_charge_e": 2.48}, "Mg": {"coordination": 3.9, "bond_A": 2.06, "bader_charge_e": 1.69}, "Zr": {"coordination": 4.0, "bond_A": 2.056, "bader_charge_e": 2.26}, "N": {"coordination": 3.8, "bond_A": 1.929, "bader_charge_e": -2.36}}}, "r²SCAN": {"a_A": 4.491}, "PBEsol": {"a_A": 4.492}, "LDA": {"a_A": 4.456}, "gap_eV": {"r²SCAN+rVV10": 1.87, "r²SCAN": 1.9, "PBEsol": 1.5, "LDA": 1.48, "HSE06": 2.57}, "last_filled_and_first_empty_levels'_shifts_from_the_wurtzite_phase_eV": {"HSE06": [0.39, -0.75]}}}, "r²SCAN+rVV10_structure_of_the_wurtzite_phase": {"cell_A": [[9.622, 0.0, 0.0], [0.0, 11.111, 0.0], [0.0, 0.0, 10.047]], "fractional_positions": {"Al": "0.0002 0.0016 0.0002; 0.1634 0.2465 0.0002; 0.0017 0.1604 0.2504; 0.1692 0.4033 0.2533; 0.9955 0.9992 0.5017; 0.1640 0.2520 0.5019; 0.0019 0.1639 0.7511; 0.1663 0.4123 0.7517; 0.0069 0.4949 0.9931; 0.0041 0.4974 0.5097; 0.1615 0.7462 0.5150; 0.9953 0.6653 0.7579; 0.1645 0.9215 0.7562; 0.3295 0.0100 0.0048; 0.4972 0.2473 0.9999; 0.3367 0.1734 0.2448; 0.4933 0.4113 0.2544; 0.5031 0.2529 0.5023; 0.3320 0.1692 0.7541; 0.4919 0.4113 0.7458; 0.3248 0.4888 0.9984; 0.5100 0.9262 0.2505; 0.3297 0.4954 0.5055; 0.3313 0.6615 0.7511; 0.5008 0.9247 0.7490; 0.8376 0.2427 0.9946; 0.6736 0.0057 0.5013; 0.8349 0.2430 0.5080; 0.6665 0.1688 0.7494; 0.8398 0.4107 0.7464; 0.8404 0.7574 0.9956; 0.6660 0.6725 0.2580; 0.8284 0.9264 0.2515; 0.6646 0.4991 0.5085; 0.6731 0.6713 0.7451; 0.8369 0.9164 0.7512", "Mg": "0.1632 0.7538 0.9831; 0.1636 0.9243 0.2422; 0.5063 0.7482 0.5104; 0.6736 0.0077 0.9964; 0.6631 0.1626 0.2503; 0.8327 0.7535 0.5010", "Zr": "0.0001 0.6682 0.2462; 0.3311 0.0025 0.4880; 0.4985 0.7599 0.9823; 0.3373 0.6630 0.2548; 0.8295 0.4110 0.2524; 0.6641 0.4949 0.9802", "N": "0.9875 0.0052 0.1871; 0.1649 0.2444 0.1911; 0.0028 0.1669 0.4430; 0.1644 0.4143 0.4435; 0.0009 0.0014 0.6915; 0.1665 0.2490 0.6920; 0.0016 0.1659 0.9393; 0.1648 0.4099 0.9403; 0.0119 0.4878 0.1856; 0.1728 0.7506 0.1879; 0.0104 0.6562 0.4495; 0.1535 0.9060 0.4521; 0.0024 0.4980 0.6979; 0.1648 0.7496 0.7072; 0.9886 0.6558 0.9483; 0.1691 0.9332 0.9430; 0.3465 0.0099 0.1984; 0.4928 0.2584 0.1869; 0.3331 0.1847 0.4368; 0.4994 0.4181 0.4462; 0.3320 0.0040 0.6952; 0.4965 0.2491 0.6917; 0.3304 0.1714 0.9430; 0.4823 0.4084 0.9338; 0.3286 0.4843 0.1901; 0.5097 0.7589 0.1946; 0.3221 0.6604 0.4588; 0.5126 0.9219 0.4415; 0.3299 0.4961 0.6930; 0.4997 0.7516 0.7202; 0.3341 0.6484 0.9419; 0.4864 0.9343 0.9341; 0.6680 0.9932 0.1946; 0.8449 0.2453 0.1844; 0.6671 0.1724 0.4576; 0.8349 0.4125 0.4600; 0.6689 0.0015 0.6951; 0.8375 0.2476 0.6957; 0.6663 0.1854 0.9365; 0.8480 0.4077 0.9408; 0.6499 0.5060 0.1890; 0.8220 0.7563 0.1887; 0.6687 0.6513 0.4395; 0.8339 0.9294 0.4402; 0.6658 0.4971 0.7060; 0.8363 0.7502 0.7029; 0.6812 0.6727 0.9356; 0.8483 0.9141 0.9363"}}, "run_times": ["one phase's search with PET-MAD, and its r²SCAN+rVV10 relaxations in our DFT code (96 atoms): 206 s on 4 vCPUs (AMD EPYC).", "one phase's search with PET-MAD, and its r²SCAN+rVV10 relaxations in our DFT code, 5 runs (96 atoms): 122 to 237 s each on 8 vCPUs (AMD EPYC, AMD EPYC 9755).", "one route's r²SCAN+rVV10 relaxations and elastic bands in our DFT code, with starts and steps from PET-MAD (96 atoms): 570 s on 8 vCPUs (AMD EPYC 9755).", "r²SCAN+rVV10 single points in our DFT code, with a search for lower electronic states and Bader charges (96 atoms): 564 s on 8 vCPUs (AMD EPYC 9755).", "the phases, bands and saddle relaxed again in r²SCAN, in our DFT code, with steps from PET-MAD (96 atoms): 445 s on 8 vCPUs (AMD EPYC 9755).", "r²SCAN single points in our DFT code, with a search for lower electronic states (96 atoms): 264 s on 8 vCPUs (AMD EPYC 9755).", "the phases, bands and saddle relaxed again in PBEsol, in our DFT code, with steps from PET-MAD (96 atoms): 331 s on 8 vCPUs (AMD EPYC 9755).", "PBEsol single points in our DFT code, with a search for lower electronic states (96 atoms): 92 s on 8 vCPUs (AMD EPYC 9755).", "the phases, bands and saddle relaxed again in LDA, in our DFT code, with steps from PET-MAD (96 atoms): 352 s on 8 vCPUs (AMD EPYC 9755).", "LDA single points in our DFT code, with a search for lower electronic states (96 atoms): 56 s on 8 vCPUs (AMD EPYC 9755).", "HSE06 single points in our DFT code, with a search for lower electronic states (96 atoms): 34 s on one H100."]}